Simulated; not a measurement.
{"formula": "Sn(NH3)2F4", "space_group": "P2_1/c", "property": "effective masses", "method": {"name": "r²SCAN+rVV10 without spin–orbit coupling or phonons, as the bare bands' conductivity masses, averaged over each edge's carriers at 300 K", "program": "The DFT code and BoltzTraP2 26.3.1"}, "notes": ["A carrier's mass is the harmonic mean over directions.", "The distance to the next band is the least at one k-point, among the states within 0.1 eV of the edge.", "The remaining notes are on the crystal's structure and ground state.", "In a crystal of molecules, the gap in r²SCAN+rVV10 was typically 35 to 45% narrower than by G₀W₀ in our tests."], "caution": "Some of these results are doubtful; see the notes after them.", "values": {"electron_mass_mₑ": 0.57, "electron_masses_by_direction_mₑ": {"along b": 0.52, "at 4° from [10−1]": 0.59, "at 27° from [101]": 0.6}, "electron_density_of_states_mass_mₑ": 0.56, "effective_density_of_conduction_states_at_300_K_per_cm3": 1.1e+19, "conduction_bottom_at": "Γ", "distance_to_the_next_conduction_band_eV": 1.45, "hole_mass_mₑ": 5.2, "hole_masses_by_direction_mₑ": {"along b": 2.3, "at 4° from a": 10, "at 4° from the normal to the ab plane": 27}, "hole_density_of_states_mass_mₑ": 8.7, "effective_density_of_valence_states_at_300_K_per_cm3": 6.5e+20, "valence_top_at": "Γ", "distance_to_the_next_valence_band_eV": 0.0}, "structure": {"cell": {"a": 5.057, "b": 6.049, "c": 8.451, "beta": 114.73}, "sites": [["Sn", "2a", 0, 0, 0], ["N", "4e", 0.2699, 0.2111, 0.5653], ["H", "4e", 0.205, 0.1133, 0.4565], ["H", "4e", 0.2479, 0.1266, 0.6636], ["H", "4e", 0.4839, 0.2521, 0.1014], ["F", "4e", 0.0096, 0.5065, 0.7381], ["F", "4e", 0.3424, 0.6968, 0.5791]], "relaxed_in": "r²SCAN+rVV10", "starting_structure": "a calculated one from the Materials Project"}, "ground_state": {"method": "r²SCAN+rVV10", "program": "dft", "energy_above_hull_meV_per_atom": 0, "magnetic_order": "none"}, "notes_on_the_results": {"on_the_method": {"known_error": "We have no test on crystals of molecules or on bands as narrow as its holes', whose masses depend strongly on the functional, and whose real carriers often hop as small polarons."}}, "run_times": {"this_property": ["r²SCAN+rVV10 single point with band energies, 5 runs (26 atoms, 40 k-points): from 8 s (bands at 74 k-points) to 14 s (bands at 320 k-points) on 16 vCPUs (AMD EPYC), summing to 52 s.", "BoltzTraP2, band interpolation and Boltzmann transport (26 atoms, 7 bands, 389 irreducible k-points): 7 s on 4 vCPUs (AMD EPYC).", "Together these used 14 vCPU-minutes."]}}